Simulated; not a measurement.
{"formula": "ZrIrP", "space_group": "P2_1/m", "property": "relaxed structure and formation energy", "method": {"name": "r²SCAN", "program": "our DFT code", "known_error": "On compounds other than oxides and halides in our tests, it missed measured formation enthalpies by 0.06 eV per atom and volumes by 1.6% on average. Its competing phases and elements may have used any of our builds. Put on one zero, their energies agreed within 0.13 meV per atom in nine of ten, but about one magnetic run in fifty ended in another state."}, "notes": ["A learned potential took the relaxation's first steps, and DFT finished it. No distortion of lower symmetry was looked for, except any that an order of spins or orbitals brings, so the crystal may be unstable against one.", "The values with spin–orbit coupling rest on a further run, with no atom moved. All the others leave it out. In our tests on six compounds, our DFT code and VASP differed by 0.01 eV per atom on average in the coupling's effect on the formation energy.", "The hull is built from a list of measured and predicted phases of these elements, in the same method. Most of those were relaxed by a learned potential and then loosely by DFT, which in a few left the potential's cell as it was.", "In our tests the cohesive energies of 22 transition metals missed by 0.4 eV per atom on average, and a compound carries its elements' errors in proportion.", "The states at the Fermi level are averaged over about 0.1 eV.", "A label such as Zr1 counts that element's sites, in the structure's order.", "The formation energy is relative to ω-Zr (lower in r²SCAN than its usual form), fcc Ir and black P (measured enthalpies usually start from red P or else from white P, which lies higher)."], "structure": {"cell": {"a": 6.476, "b": 3.875, "c": 11.076, "beta": 90.44}, "sites": [["Zr", "2e", 0.0255, 0.25, 0.2113], ["Zr", "2e", 0.5287, 0.25, 0.1194], ["Zr", "2e", 0.6529, 0.25, 0.4212], ["Ir", "2e", 0.0172, 0.25, 0.5922], ["Ir", "2e", 0.1475, 0.25, 0.9582], ["Ir", "2e", 0.6338, 0.25, 0.7074], ["P", "2e", 0.2387, 0.25, 0.4171], ["P", "2e", 0.269, 0.25, 0.7505], ["P", "2e", 0.7605, 0.25, 0.9177]], "relaxed_in": "r²SCAN", "before_relaxation": {"source": "a calculated one from the Alexandria database", "space_group": "P2_1/m", "cell": {"a": 6.514, "b": 3.895, "c": 11.134, "beta": 90.46}, "sites": [["Zr", "2e", 0.0255, 0.25, 0.2118], ["Zr", "2e", 0.5293, 0.25, 0.1198], ["Zr", "2e", 0.6524, 0.25, 0.4211], ["Ir", "2e", 0.0172, 0.25, 0.5918], ["Ir", "2e", 0.1483, 0.25, 0.9592], ["Ir", "2e", 0.634, 0.25, 0.7067], ["P", "2e", 0.2392, 0.25, 0.4168], ["P", "2e", 0.2688, 0.25, 0.7506], ["P", "2e", 0.7607, 0.25, 0.9174]]}}, "values": {"formation_energy_eV_per_atom": -1.241, "energy_above_hull_meV_per_atom": 20, "cohesive_energy_eV_per_atom": 6.64, "band_gap_eV": 0.0, "states_at_fermi_level_per_eV_per_atom": 0.28, "unenhanced_sommerfeld_coefficient_mJ_per_K2_per_mol_of_atoms": 0.66, "density_g_per_cm3": 11.27, "volume_Å3_per_atom": 15.44, "magnetic_order": "none", "formation_energy_with_spin_orbit_eV_per_atom": -1.226, "band_gap_with_spin_orbit_eV": 0.0, "states_at_fermi_level_with_spin_orbit_per_eV_per_atom": 0.28, "dimensions_of_bonding": 3, "is_polar": false, "nearest_neighbours_Å": {"Ir–P": 2.38, "Zr–P": 2.66}, "neighbours": {"Zr1": "5 P (1 at 2.66, 2 at 2.75 and 2 at 2.78 Å), 7 Ir (3 at 2.92, 2 at 2.93 and 2 at 3.07 Å) and 3 Zr (1 at 3.36, 1 at 3.37 and 1 at 3.42 Å) [1 more P at 3.66 Å]", "Zr2": "5 P (1 at 2.70, 2 at 2.72 and 2 at 2.74 Å), 5 Ir (2 at 2.93, 2 at 2.99 and 1 at 3.04 Å) and 5 Zr at 3.30 to 3.43 Å", "Zr3": "5 P (1 at 2.68, 2 at 2.73 and 2 at 2.76 Å), 6 Ir at 2.89 to 3.17 Å and 4 Zr (2 at 3.28, 1 at 3.36 and 1 at 3.43 Å)", "Ir1": "4 P (1 at 2.38, 1 at 2.42 and 2 at 2.55 Å), 3 Ir (1 at 2.80 and 2 at 2.82 Å) and 5 Zr (2 at 2.89, 2 at 2.93 and 1 at 3.01 Å) [IrP₄ tetrahedron, angles 99 to 118°]", "Ir2": "4 P (1 at 2.44, 2 at 2.45 and 1 at 2.54 Å), 2 Ir at 2.88 Å and 6 Zr (3 at 2.92, 2 at 2.99 and 1 at 3.04 Å) [IrP₄ tetrahedron, angles 99 to 117°]", "Ir3": "4 P (1 at 2.41, 1 at 2.46 and 2 at 2.52 Å), 1 Ir at 2.80 Å and 7 Zr at 2.93 to 3.17 Å [IrP₄ tetrahedron, angles 98 to 116°]", "P1": "5 Ir (1 at 2.42, 2 at 2.52 and 2 at 2.55 Å) and 4 Zr (1 at 2.66, 1 at 2.68 and 2 at 2.73 Å)", "P2": "3 Ir (1 at 2.38, 1 at 2.41 and 1 at 2.44 Å) and 6 Zr (2 at 2.74, 2 at 2.75 and 2 at 2.76 Å) [PIr₃Zr₆ tricapped trigonal prism]", "P3": "4 Ir (2 at 2.45, 1 at 2.46 and 1 at 2.54 Å) and 5 Zr (1 at 2.70, 2 at 2.72 and 2 at 2.78 Å)"}, "lowest_mixture_of_other_formulas": [{"formula": "Zr2Ir4P3", "space_group": "P-62m", "share_of_atoms": 0.429, "formation_energy_eV_per_atom": -1.05, "structure_is_by_analogy": true}, {"formula": "ZrP", "space_group": "P6_3/mmc", "share_of_atoms": 0.381, "formation_energy_eV_per_atom": -1.557, "structure_is_from": "the Materials Project"}, {"formula": "ZrIr3", "space_group": "Pm-3m", "share_of_atoms": 0.191, "formation_energy_eV_per_atom": -0.802, "structure_is_from": "the Materials Project"}], "energy_above_that_mixture_meV_per_atom": -45}, "notes_on_the_results": {"notes": ["Through its 5 P, Zr1 shares edges with 5 Zr and 7 Ir, and corners with 11 Zr (Zr–P–Zr 122 to 140°) and 5 Ir. Through its 5 P, Zr2 shares edges with 7 Zr and 5 Ir, and corners with 8 Zr (Zr–P–Zr 135 to 140°) and 8 Ir. Through its 5 P, Zr3 shares edges with 6 Zr and 6 Ir, and corners with 7 Zr (Zr–P–Zr 122 to 140°) and 9 Ir. Through its 4 P, Ir1 shares edges with 5 Zr and 3 Ir, and corners with 8 Zr and 8 Ir (Ir–P–Ir 99 to 141°). Through its 4 P, Ir2 shares edges with 6 Zr and 2 Ir, and corners with 9 Zr and 7 Ir (Ir–P–Ir 105 to 128°). Through its 4 P, Ir3 shares edges with 7 Zr and 1 Ir, and corners with 5 Zr and 11 Ir (Ir–P–Ir 100 to 141°).", "The crystal lies 20 meV per atom above another structure of this formula, one built by analogy with a form of ZrRhP, in space group Pnma. That structure has a formation energy of −1.261 eV per atom and 15.4 Å³ per atom, and is listed with 12 atoms in its primitive cell. On its own mesh of k-points, that structure's gap is zero in r²SCAN.", "No lower state came from starting with parallel spins.", "It has no gap, as the valence and conduction bands overlap, by at least 0.59 eV.", "With spin–orbit coupling it has no gap, as the valence and conduction bands overlap by at least 0.55 eV. Without it there is none, as they overlap by at least 0.59 eV. The two overlaps come from different k-points, so a change in them needn't all be the coupling's."]}, "run_times": {"relaxation_and_ground_state": ["The learned potential PET-MAD, first guess at the structure, which DFT may not use (18 atoms): 15 s on 4 vCPUs (AMD EPYC).", "Our DFT code, r²SCAN single point (18 atoms, 30 k-points, spin-polarised): 10 s on 4 vCPUs (AMD EPYC).", "Our DFT code, r²SCAN single point, 4 runs (18 atoms): from 10 s (120 k-points, light settings) to 16 s (120 k-points, spin-polarised, light settings) on 16 vCPUs, summing to 46 s.", "Our DFT code, r²SCAN relaxation (18 atoms, 144 k-points, 6 steps): 27 s on 16 vCPUs (Intel Xeon).", "Our DFT code, r²SCAN single point with band energies, 3 runs (18 atoms, 160 k-points): from 17 s (bands at 232 k-points) to 29 s (bands at 15 k-points) on 16 vCPUs, summing to 65 s.", "Our DFT code, r²SCAN single point with density of states (18 atoms, 72 k-points, 576-point k-mesh for the density of states): 10 s on 16 vCPUs (AMD EPYC).", "Our DFT code, r²SCAN+SOC single point with density of states (18 atoms, 72 k-points, 576-point k-mesh for the density of states): 2.1 min on 16 vCPUs (Intel Xeon).", "Our DFT code, r²SCAN+SOC single point with band energies (18 atoms, 72 k-points, bands at 15 k-points): 29 s on 16 vCPUs (Intel Xeon).", "Together these used 82 vCPU-minutes."]}}